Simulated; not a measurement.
{"formula": "MnAlBr6", "space_group": "C2/m", "property": "relaxed structure and formation energy", "method": {"name": "r²SCAN+U+rVV10 (U = 1.7 eV on Mn)", "program": "dft", "known_error": "On oxides and halides with a U in our tests, it missed measured formation enthalpies by 0.03 eV per atom and volumes by 2% on average. Its competing phases and elements may have used any of our builds. Put on one zero, their energies agreed within 0.13 meV per atom in nine of ten, but about one magnetic run in fifty ended in another state."}, "notes": ["A learned potential took the relaxation's first steps, and DFT finished it. No distortion of lower symmetry was looked for, except any that an order of spins or orbitals brings, so the crystal may be unstable against one.", "The hull is built from a list of measured and predicted phases of these elements, in the same method. Most of those were relaxed by a learned potential and then loosely by DFT, which in a few left the potential's cell as it was.", "The energies of the metals with a U, and of O₂, F₂ and Cl₂, each have a shift that is fitted to measured formation enthalpies.", "A label such as Br1 counts that element's sites, in the structure's order.", "The formation energy is relative to Mn's fitted energy, fcc Al and solid Br₂.", "Our list of phases has no other structure of this formula, so none was compared.", "Its gap is called direct or indirect in the zone of the magnetic cell, which is twice as large as the crystal's primitive cell and folds its bands.", "In our tests on five chlorides and bromides, the gap in r²SCAN with a U was up to 1.5 eV too narrow.", "r²SCAN+U+rVV10 can choose the wrong magnetic order, or give one to a crystal that really has none."], "caution": "Some of these results are doubtful; see the notes after them.", "structure": {"cell": {"a": 6.558, "b": 11.094, "c": 6.277, "beta": 85.24}, "sites": [["Mn", "2a", 0, 0, 0], ["Al", "2c", 0, 0, 0.5], ["Br", "4i", 0.3122, 0, 0.2591], ["Br", "8j", 0.1458, 0.1549, 0.7429]], "relaxed_in": "r²SCAN+U+rVV10 (U = 1.7 eV on Mn)", "before_relaxation": {"source": "a calculated one from the Alexandria database", "space_group": "C2/m", "cell": {"a": 8.374, "b": 11.455, "c": 6.344, "beta": 95.19}, "sites": [["Mn", "2a", 0, 0, 0], ["Al", "2c", 0, 0, 0.5], ["Br", "4i", 0.2476, 0, 0.3225], ["Br", "8j", 0.1126, 0.1498, 0.775]]}}, "values": {"formation_energy_eV_per_atom": -1.009, "energy_above_hull_meV_per_atom": 86, "band_gap_eV": 0.27, "gap_is_direct": false, "least_direct_gap_eV": 0.35, "density_g_per_cm3": 4.1, "volume_Å3_per_atom": 28.45, "magnetic_order": "antiferromagnetic", "kind_of_order_is_decided_in_this_method": true, "net_moment_μB_per_formula_unit": 0.0, "dimensions_of_bonding": 1, "is_polar": false, "nearest_neighbours_Å": {"Al–Br": 2.44, "Mn–Br": 2.49}, "neighbours": {"Mn": "6 Br (4 at 2.49 and 2 at 2.72 Å) [MnBr₆ octahedron, angles 83 to 97°]", "Al": "6 Br (2 at 2.44 and 4 at 2.54 Å) [AlBr₆ octahedron, angles 85 to 95°]", "Br1": "1 Al at 2.44 Å and 1 Mn at 2.72 Å (Al–Br–Mn 75°)", "Br2": "1 Mn at 2.49 Å and 1 Al at 2.54 Å (Mn–Br–Al 77°)"}, "shortest_distances_of_other_pairs_Å": {"Mn–Al": 3.14}, "lowest_mixture_of_other_formulas": [{"formula": "AlBr3", "space_group": "C2/m", "share_of_atoms": 0.5, "formation_energy_eV_per_atom": -1.246, "structure_is_by_analogy": true}, {"formula": "MnBr2", "space_group": "P-3m1", "share_of_atoms": 0.375, "formation_energy_eV_per_atom": -1.259, "structure_is_from": "the Materials Project"}, {"formula": "Br2", "share_of_atoms": 0.125}], "energy_above_that_mixture_meV_per_atom": 86}, "notes_on_the_results": {"notes": ["The crystal's relaxation moved far from the starting structure.", "Through its 6 Br, Mn shares faces with 2 Al. Through its 6 Br, Al shares faces with 2 Mn.", "The strongest bonds, judged by their lengths, form chains, and the shortest contact between those is Br–Br at 3.84 Å.", "The AlBr₃ in the mixture lies 26 meV per atom below a measured form, which is in space group P2_1/c (COD 1557154).", "Occupations of the d shells' natural orbitals, out of 1 for each spin, with U = 1.7 eV on Mn: Mn, majority 1.00 × 3, 0.99, 0.73 and minority 0.23, 0.16, 0.06, 0.04 × 2.", "The electrons with a U may settle in several states, and this is the lowest that a search found in this cell."]}, "run_times": {"relaxation_and_ground_state": ["The learned potential PET-OMat, first guess at the structure, which DFT may not use (8 atoms): 10 s on 4 vCPUs (AMD EPYC).", "r²SCAN+U+rVV10 single point, 9 runs (spin-polarised): from 12 s (16 atoms, 12 k-points, light settings) to 25 s (8 atoms, 64 k-points, light settings) on 4 vCPUs (Intel Xeon), summing to 2.9 min.", "r²SCAN+U+rVV10 single point, 8 runs (16 atoms, spin-polarised, light settings): from 5 s (48 k-points) to 14 s (45 k-points) on 16 vCPUs, summing to 71 s.", "r²SCAN+U+rVV10 search for the lowest filling of the orbitals, 2 runs (spin-polarised, light settings): 26 s (8 atoms, 8 k-points) and 30 s (16 atoms, 9 k-points) on 4 vCPUs (Intel Xeon).", "r²SCAN+U+rVV10 relaxation, 5 runs (spin-polarised): from 12 s (8 atoms, 384 k-points, 2 steps) to 53 s (16 atoms, 216 k-points, 3 steps) on 16 vCPUs, summing to 2.7 min.", "r²SCAN+U+rVV10 single point with band energies, 3 runs (16 atoms, 216 k-points, spin-polarised): from 16 s (bands at 79 k-points) to 25 s (bands at 23 k-points) on 16 vCPUs, summing to 64 s.", "Together these used 95 vCPU-minutes."]}}